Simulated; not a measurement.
{"formula": "YScZr2Sb2", "space_group": "I4mm", "property": "magnetic ground state among collinear orders", "method": {"name": "r²SCAN", "program": "dft", "known_error": "On metals with no moment on V to Ni or in an f shell in our tests, it told rightly whether a magnet has a net moment or is an antiferromagnet in 4 of 7, gave moments to 7 of 18 that have no magnetic order, and made weak magnets' moments several times too large. Its competing phases and elements may have used any of our builds. Put on one zero, their energies agreed within 0.13 meV per atom in nine of ten, but about one magnetic run in fifty ended in another state."}, "notes": ["The moments are spins alone, and a site's is that within a sphere whose radius is about 0.4 of its atom's shortest bond.", "The values leave out spin–orbit coupling."], "caution": "Some of these results are doubtful; see the notes after them.", "values": {"magnetic_order": "ferromagnetic", "kind_of_order_is_decided_in_this_method": true, "net_moment_μB_per_formula_unit": 0.66, "magnetisation_T": 0.053, "site_moments_μB": {"Y": 0.07, "Sc": 0.14, "Zr": 0.07}, "spin_polarisation_at_fermi_level_percent": -18, "list_of_orders": [{"order": "parallel spins", "energy_meV_per_magnetic_atom": 0}, {"order": "no moments", "energy_meV_per_magnetic_atom": 2.2}]}, "structure": {"cell": {"a": 4.227, "c": 16.346}, "sites": [["Y", "2a", 0, 0, 0], ["Sc", "2a", 0, 0, 0.3509], ["Zr", "4b", 0, 0.5, 0.1796], ["Sb", "2a", 0, 0, 0.5422], ["Sb", "2a", 0, 0, 0.814]], "relaxed_in": "r²SCAN", "starting_structure": "a calculated one from the Open Quantum Materials Database"}, "ground_state": {"method": "r²SCAN", "program": "dft", "energy_above_hull_meV_per_atom": 25}, "notes_on_the_results": {"notes": ["By their coarse meshes of k-points, the list's energies can be several meV off.", "The polarisation is averaged over about 0.1 eV, and is negative since it favours the minority spin.", "DFT often gives a metal weak moments that the real one lacks, so this one's may not be real.", "This is the lowest state found from six collinear starts. The list's distances and energies, per Sc, are from rougher runs with fewer k-points, on the structure relaxed from parallel spins. With the full k-points, and relaxed only where that promised a gain, the best other state lies 4.5 meV per Sc higher. Most of the moment lies outside the spheres of the atoms that count as magnetic, so these energies aren't couplings between those atoms' spins.", "Its states at the Fermi level have no value with spin–orbit coupling, since the ground state and the further runs with it and without it don't all have the same net moment, which may or may not be the coupling's doing."]}}